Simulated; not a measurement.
{"formula": "RbBiSeS", "space_group": "R3m", "property": "spin–orbit splittings at the band edges", "method": {"name": "r²SCAN with spin–orbit coupling", "program": "dft", "known_error": "In our tests on 11 semiconductors with no atom heavier than tellurium, r²SCAN's split-off energies were typically 5% under the measured ones (in Carrier and Wei, arXiv:cond-mat/0403409), while its gaps are usually too narrow, and its spin splittings have had only one test against measurement (Sakano et al., arXiv:1205.3005)."}, "notes": ["The bands, and so the gap, were made self-consistent with spin–orbit coupling, with no atom moved.", "Coordinates of k are in the reciprocal axes of the conventional cell.", "The remaining notes are on the crystal's structure and ground state.", "Without spin–orbit coupling, the gap in r²SCAN+rVV10 of a compound of Pb, Bi or Po can be far wider than the real one, as it is in PbTe and Bi₂Te₃.", "With spin–orbit coupling a gap in r²SCAN+rVV10 is usually too narrow, so it needn't be nearer the real one than the gap without."], "structure": {"cell": {"a": 4.181, "c": 23.81}, "sites": [["Rb", "3a", 0, 0, 0], ["Bi", "3a", 0, 0, 0.1622], ["Se", "3a", 0, 0, 0.5661], ["S", "3a", 0, 0, 0.7637]], "relaxed_in": "r²SCAN+rVV10", "starting_structure": "a calculated one from the Alexandria database"}, "values": {"r²SCAN_gap_without_the_coupling_eV": 1.58, "r²SCAN_gap_with_the_coupling_eV": 1.06, "valence_top_at": "near k = (0.11, 0.11, 1.5)", "conduction_bottom_at": "zone-boundary point k = (0, 0, 1.5)", "valence_spin_splitting_meV": 73, "conduction_spin_splitting_meV": 0, "conduction_spin_splitting_coefficient_α_eV_Å": 0.11}, "ground_state": {"method": "r²SCAN+rVV10", "program": "dft", "energy_above_hull_meV_per_atom": 22, "magnetic_order": "none"}, "notes_on_the_results": {"notes": ["Without the coupling, neither edge is a threefold level that lies clear of the other bands, so no split-off energy is given.", "Spins at the valence edge: the band's two branches lie 73 meV apart. The edge is a valley away from the k-points at which time reversal makes them meet, so it has no linear coefficient. Of such points the band comes nearest to the edge at the zone-boundary point k = (0, 0, 1.5), 344 meV lower, near which its branches part by 2αk, with α of 0.52 eV Å across [0 0 1] and next to nothing along it.", "Spins at the conduction edge: the band's two branches lie within 1 meV of each other. Near the zone-boundary point k = (0, 0, 1.5) they part by 2αk, with a linear coefficient α of 0.11 eV Å across [0 0 1] and next to nothing along it. The spins circle round the point at right angles to k, in Rashba's pattern. Their component along any one axis makes up at most 50% of their squared length, with each direction of k weighted by its splitting squared. Rashba's pattern makes up 100% of the spins' squared length, with the same weights."]}, "run_times": {"this_property": ["r²SCAN single point, 2 runs (4 atoms): 6 s (100 k-points) and 11 s (392 k-points) on 4 vCPUs (Intel Xeon).", "r²SCAN single point with band energies, 3 runs (4 atoms, 100 k-points): from 7 s (bands at 15 k-points) to 9 s (bands at 41 k-points) on 4 vCPUs (Intel Xeon), summing to 25 s.", "r²SCAN+SOC single point with band energies (4 atoms, 100 k-points, with a search for the band edges over many further k-points): 23 s on 16 vCPUs (Intel Xeon).", "Together these used 8.9 vCPU-minutes."]}}